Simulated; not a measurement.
{"formula": "La2HTe2F", "space_group": "P-6m2", "property": "relaxed structure and formation energy", "method": {"name": "r²SCAN", "program": "dft", "known_error": "On compounds other than oxides and halides in our tests, it missed measured formation enthalpies by 0.06 eV per atom and volumes by 1.6% on average. Its competing phases and elements may have used any of our builds. Put on one zero, their energies agreed within 0.13 meV per atom in nine of ten, but about one magnetic run in fifty ended in another state."}, "notes": ["A learned potential took the relaxation's first steps, and DFT finished it. No distortion of lower symmetry was looked for, except any that an order of spins or orbitals brings, so the crystal may be unstable against one.", "The values with spin–orbit coupling rest on a further run, with no atom moved. All the others leave it out.", "The hull is built from a list of measured and predicted phases of these elements, in the same method. Most of those were relaxed by a learned potential and then loosely by DFT, which in a few left the potential's cell as it was.", "A label such as La1 counts that element's sites, in the structure's order.", "Our list of phases has no other structure of this formula, so none was compared.", "The gap in r²SCAN is typically 20 to 30% too narrow, by our tests.", "With spin–orbit coupling a gap in r²SCAN is usually too narrow, so it needn't be nearer the real one than the gap without."], "values": {"formation_energy_eV_per_atom": -2.269, "energy_above_hull_meV_per_atom": 11, "cohesive_energy_eV_per_atom": 4.87, "band_gap_eV": 1.84, "gap_is_direct": false, "least_direct_gap_eV": 2.0, "density_g_per_cm3": 6.45, "volume_Å3_per_atom": 23.73, "magnetic_order": "none", "formation_energy_with_spin_orbit_eV_per_atom": -2.265, "band_gap_with_spin_orbit_eV": 1.6, "least_direct_gap_with_spin_orbit_eV": 1.8, "dimensions_of_bonding": 3, "is_polar": false, "nearest_neighbours_Å": {"La–F": 2.47, "La–H": 2.47, "La–Te": 3.31}, "neighbours": {"La1": "3 F at 2.47 Å and 6 Te at 3.37 Å [LaF₃Te₆ tricapped trigonal prism]", "La2": "3 H at 2.47 Å and 6 Te at 3.31 Å", "H": "3 La at 2.47 Å", "Te": "6 La (3 at 3.31 and 3 at 3.37 Å)", "F": "3 La at 2.47 Å"}, "lowest_mixture_of_other_formulas": [{"formula": "LaTeF", "space_group": "P-6m2", "share_of_atoms": 0.5, "formation_energy_eV_per_atom": -3.07, "structure_is_from": "OQMD"}, {"formula": "LaHTe", "space_group": "P-6m2", "share_of_atoms": 0.5, "formation_energy_eV_per_atom": -1.489, "structure_is_from": "OQMD"}], "energy_above_that_mixture_meV_per_atom": 11}, "structure": {"cell": {"a": 4.285, "c": 8.952}, "sites": [["La", "1a", 0, 0, 0], ["La", "1d", "1/3", "2/3", 0.5], ["H", "1b", 0, 0, 0.5], ["Te", "2i", "2/3", "1/3", 0.2549], ["F", "1c", "1/3", "2/3", 0]], "relaxed_in": "r²SCAN", "before_relaxation": {"source": "a calculated one from the Open Quantum Materials Database", "space_group": "P-6m2", "cell": {"a": 4.259, "c": 8.849}, "sites": [["La", "1a", 0, 0, 0], ["La", "1d", "1/3", "2/3", 0.5], ["H", "1b", 0, 0, 0.5], ["Te", "2i", "2/3", "1/3", 0.2561], ["F", "1c", "1/3", "2/3", 0]]}}, "notes_on_the_results": {"notes": ["Through its 6 Te and 3 F, La1 shares faces with 6 La, edges with 6 La, and corners with 6 La. Through its 3 H and 6 Te, La2 shares faces with 6 La, edges with 6 La, and corners with 6 La.", "The formation energy is relative to double hcp La, H₂ molecules, trigonal Te and F₂ molecules.", "No moments survive from a start with parallel spins.", "The band gap is indirect, from A to Γ. The least direct gap lies at Γ."]}, "run_times": {"relaxation_and_ground_state": ["The learned potential PET-MAD, first guess at the structure, which DFT may not use (6 atoms): 9 s on 4 vCPUs (AMD EPYC).", "r²SCAN single point, 3 runs (6 atoms): from 5 s (75 k-points) to 13 s (405 k-points) on 4 vCPUs (Intel Xeon), summing to 30 s.", "r²SCAN relaxation (6 atoms, 81 k-points, 4 steps): 12 s on 4 vCPUs (Intel Xeon).", "r²SCAN single point with band energies, 2 runs (6 atoms, 81 k-points): 10 s (bands at 12 k-points) and 17 s (bands at 60 k-points) on 4 vCPUs (Intel Xeon).", "r²SCAN+SOC single point with band energies (6 atoms, 75 k-points, bands at 10 k-points): 19 s on 4 vCPUs (Intel Xeon).", "r²SCAN+SOC single point with band energies (6 atoms, 75 k-points, with a search for the band edges over many further k-points): 6 s on 16 vCPUs (Intel Xeon).", "Together these used 8.1 vCPU-minutes."]}}